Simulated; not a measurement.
{"formula": "TiMo3Mn2B4", "space_group": "Amm2", "property": "electric field gradients and quadrupole couplings", "method": {"name": "r²SCAN", "program": "dft", "known_error": "In our tests on 74 crystals, none a known magnet or with a U, 83 quadrupole couplings lay typically 10% from the measured ones, but small ones can be far off, and in four salts with nearly degenerate d orbitals Fe's Mössbauer splittings were mostly 1.6 to 3 times too large."}, "notes": ["The gradients are for atoms at rest. Vzz is the tensor's principal value of largest size. A coupling is the size of eQVzz/h, for the isotope's tabulated quadrupole moment Q (Stone, IAEA, INDC(NDS)-0833, 2021). A site's number counts its element's sites in the structure's order.", "The gradients are those of the magnetic state, whose order, uneven filling of the orbitals or slight distortion can give a site a gradient or an asymmetry that the structure's symmetry forbids. Where it makes a site's atoms differ, the largest is given. An NQR line leaves out the hyperfine field of that order, which would split it.", "The remaining notes are on the crystal's structure and ground state.", "r²SCAN can give a metal moments that are too large, or that the real one lacks, and can choose the wrong order."], "caution": "Some of these results are doubtful; see the notes after them.", "structure": {"cell": {"a": 3.165, "b": 8.159, "c": 8.248}, "sites": [["Ti", "2a", 0, 0, 0], ["Mo", "2a", 0, 0, 0.3577], ["Mo", "4d", 0, 0.1776, 0.6785], ["Mn", "4e", 0.5, 0.2481, 0.9277], ["B", "2b", 0.5, 0, 0.5662], ["B", "2b", 0.5, 0, 0.7883], ["B", "4e", 0.5, 0.1101, 0.1777]], "relaxed_in": "r²SCAN", "starting_structure": "a calculated one, made by putting other elements into a structure from the Materials Project or the Crystallography Open Database and relaxing it with the learned potential PET-OMat"}, "values": {"sites": {"Ti": {"Vzz_1e21_V_per_m2": -1.36, "asymmetry": 0.51, "isotope": "49Ti", "quadrupole_coupling_size_MHz": 8.13, "highest_NQR_line_MHz": 1.7}, "Mo1": {"Vzz_1e21_V_per_m2": -2.36, "asymmetry": 0.72, "isotope": "95Mo", "quadrupole_coupling_size_MHz": 1.26, "highest_NQR_line_MHz": 0.349}, "Mo2": {"Vzz_1e21_V_per_m2": -1.96, "asymmetry": 0.88, "isotope": "95Mo", "quadrupole_coupling_size_MHz": 1.04, "highest_NQR_line_MHz": 0.28}, "Mn": {"Vzz_1e21_V_per_m2": 1.08, "asymmetry": 0.42, "isotope": "55Mn", "quadrupole_coupling_size_MHz": 8.62, "highest_NQR_line_MHz": 2.5}, "B1": {"Vzz_1e21_V_per_m2": -0.14, "asymmetry": 0.13, "Vzz_axis": "along a", "isotope": "11B", "quadrupole_coupling_size_MHz": 0.141, "highest_NQR_line_MHz": 0.071}, "B2": {"Vzz_1e21_V_per_m2": 0.16, "asymmetry": 0.41, "Vzz_axis": "along c (towards a neighbouring B)", "isotope": "11B", "quadrupole_coupling_size_MHz": 0.16, "highest_NQR_line_MHz": 0.082}, "B3": {"Vzz_1e21_V_per_m2": 0.12, "asymmetry": 0.03, "Vzz_axis": "at 76° to its shortest bond (to B)", "isotope": "11B", "quadrupole_coupling_size_MHz": 0.12, "highest_NQR_line_MHz": 0.06}}}, "ground_state": {"method": "r²SCAN", "program": "dft", "energy_above_hull_meV_per_atom": 24, "magnetic_order": "antiferromagnetic"}, "notes_on_the_results": {"notes": ["By Löwdin's projections, B1's p orbital along the axis of Vzz holds 0.91 electrons, and the two across it 0.89 each on average; B2's p orbital along the axis of Vzz holds 0.87 electrons, and the two across it 0.93 each on average; B3's p orbital along the axis of Vzz holds 0.94 electrons, and the two across it 0.90 each on average. These counts move charge from anions to cations, so they compare only between sites with like neighbours, and to about 0.03 electron. In our tests an imbalance of under 0.2 electron followed the gradient poorly.", "At Ti, Mo1, Mo2 and Mn, a coarser mesh of k-points may change the gradient by up to a quarter, or by 0.04 × 10²¹ V/m² where it is small.", "Where the asymmetry is near 1, Vzz's sign and axis say little."]}, "run_times": {"this_property": ["r²SCAN single point with electric field gradients, 2 runs (20 atoms, spin-polarised): 81 s (400 k-points) and 2.3 min (900 k-points) on 16 vCPUs (AMD EPYC).", "r²SCAN single point (20 atoms, 400 k-points, spin-polarised): 89 s on 16 vCPUs (AMD EPYC).", "Together these used 82 vCPU-minutes."]}}